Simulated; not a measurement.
{"formula": "C12H16Cs2N12O16Zn", "space_group": "C2/m", "property": "band gap", "method": {"name": "HSE06, without phonons or spin–orbit coupling, but for the values that name the coupling", "program": "dft"}, "values": {"band_gap_eV": 6.17, "gap_type": "direct", "valence_top_at": "Γ", "conduction_bottom_at": "Γ", "least_direct_gap_eV": 6.17, "band_gap_with_spin_orbit_eV": 6.17}, "structure": {"cell": {"a": 11.307, "b": 16.412, "c": 6.831, "beta": 104.55}, "sites": [["Cs", "4i", 0.3326, 0, 0.6688], ["Zn", "2a", 0, 0, 0], ["C", "4g", 0, 0.3073, 0], ["C", "4h", 0, 0.318, 0.5], ["C", "8j", 0.0998, 0.1882, 0.6025], ["C", "8j", 0.1011, 0.1774, 0.0959], ["O", "4g", 0, 0.3817, 0], ["O", "4h", 0, 0.3925, 0.5], ["O", "4i", 0.0601, 0, 0.3169], ["O", "4i", 0.1858, 0, -0.0003], ["O", "8j", 0.1934, 0.1537, 0.7016], ["O", "8j", 0.1974, 0.1431, 0.1877], ["N", "4g", 0, 0.1355, 0], ["N", "4h", 0, 0.1466, 0.5], ["N", "8j", 0.0982, 0.2726, 0.5988], ["N", "8j", 0.0992, 0.2615, 0.0948], ["H", "8j", 0.0334, 0.0488, 0.3778], ["H", "8j", 0.1747, 0.3038, 0.6781], ["H", "8j", 0.1781, 0.2923, 0.1678], ["H", "8j", 0.2111, 0.0484, 0.0847]], "relaxed_in": "r²SCAN+rVV10", "starting_structure": "a measured one from the Crystallography Open Database"}, "ground_state": {"method": "r²SCAN+rVV10", "program": "dft", "energy_above_hull_meV_per_atom": 4, "band_gap_eV": 4.99, "magnetic_order": "none"}, "notes_on_the_results": {"notes": ["Spin–orbit coupling doesn't change the gap in r²SCAN on this structure, and so is taken not to change HSE06's."], "on_the_method": {"known_error": "In our tests on 19 crystals other than halides to which it gave over 6 eV, HSE06 missed the measured gap, mostly an edge of absorption, by 0.65 eV on average, and was usually too narrow."}}, "run_times": {"this_property": ["HSE06 single point with band energies (59 atoms, 12 k-points, bands at 4 k-points): 27 s on 16 vCPUs (AMD EPYC).", "r²SCAN single point, 2 runs (59 atoms): 8 s (16 k-points) and 18 s (80 k-points) on 16 vCPUs (AMD EPYC).", "r²SCAN single point with band energies, 2 runs (59 atoms, 16 k-points): 6 s (bands at 5 k-points) and 21 s (bands at 50 k-points) on 16 vCPUs (AMD EPYC).", "r²SCAN+SOC single point with band energies (59 atoms, 16 k-points, with a search for the band edges over many further k-points): 24 s on 16 vCPUs (AMD EPYC).", "Together these used 28 vCPU-minutes.", "Of these, the runs added for a study of the band edges with spin–orbit coupling (methods run: r²SCAN, r²SCAN+SOC) used 21 vCPU-minutes.", "A calculation may also rest on runs that weren't added for it."]}}